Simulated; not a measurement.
{"formula": "Ca4Ag2Au5", "space_group": "P2/m", "property": "plasma frequency and Fermi velocity", "method": {"name": "r²SCAN", "program": "The DFT code and BoltzTraP2 26.3.1", "known_error": "In our tests on 28 metals, its plasma frequencies missed the measured ones by 13% in the median and were mostly too high, most of all in the magnets Fe and FeSn, at 1.7 and 2.6 times the measured."}, "notes": ["BoltzTraP2 interpolated the bands from 12673 irreducible k-points. The sums over the Fermi surface are at 300 K, without spin–orbit coupling. The plasma frequency is Drude's, unscreened. All electrons are taken to have one mean free path λ, which isn't calculated. Correlations that make electrons heavier are left out."], "values": {"plasma_frequency_eV": 4.69, "rms_fermi_velocity_1e5_m_per_s": 7.77, "resistivity_times_mean_free_path_1e-16_ohm_m2": 18.4, "lowest_plasma_frequency_eV": 4.36, "highest_plasma_frequency_eV": 5.21, "resistivity_times_mean_free_path_along_best_axis_1e-16_ohm_m2": 15.1, "resistivity_times_mean_free_path_along_worst_axis_1e-16_ohm_m2": 21.8}, "structure": {"cell": {"a": 7.551, "b": 3.975, "c": 8.538, "beta": 90.11}, "sites": [["Ca", "2m", 0.2364, 0, 0.6215], ["Ca", "2m", 0.2685, 0, 0.1272], ["Ag", "2n", 0.418, 0.5, 0.3649], ["Au", "1b", 0, 0.5, 0], ["Au", "2n", 0.0597, 0.5, 0.3423], ["Au", "2n", 0.3587, 0.5, 0.8807]], "relaxed_in": "r²SCAN", "starting_structure": "a calculated one from the Alexandria database"}, "ground_state": {"method": "r²SCAN", "program": "dft", "energy_above_hull_meV_per_atom": 68, "magnetic_order": "none"}, "notes_on_the_results": {"notes": ["The plasma frequency is 5.21 eV at 19° from [10−1], 4.47 at 12° from [101] and 4.36 along b, with a root mean square of 4.69. On their own k-mesh, these sums have 0.33 states per eV and atom at the Fermi level.", "The resistivity times λ is 15.1 × 10⁻¹⁶ Ω m² at 18° from [10−1], 19.6 at 11° from [101] and 21.8 along b, with a harmonic mean of 18.4."]}, "run_times": {"this_property": ["r²SCAN single point with band energies, 29 runs (11 atoms, 192 k-points): from 18 s (bands at 320 k-points) to 91 s (bands at 903 k-points) on 16 vCPUs, summing to 20 min.", "BoltzTraP2, band interpolation and Boltzmann transport, 4 runs (11 atoms, 7 bands): from 7 s (88 irreducible k-points) to 17 s (1,596 irreducible k-points) on 4 vCPUs (AMD EPYC), summing to 41 s.", "BoltzTraP2, band interpolation and Boltzmann transport, 2 runs (11 atoms, 7 bands): 47 s (4,512 irreducible k-points) and 9.2 min (12,673 irreducible k-points) on 32 vCPUs.", "Together these used 11 vCPU-hours."]}}